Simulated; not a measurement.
{"fragment": "MoHCp2", "formula": "MoC10H11", "abbreviations": {"Cp": "cyclopentadienyl, C5H5"}, "face": "Mo₅Si₃(110)", "about": "Part of a network of reactions for the thermal atomic layer deposition of Mo5Si3 on itself. The slab was cut from the crystal at rev-vdW-DF2's lattice (a = 9.661, c = 4.905 Å), and is 6.8 Å thick, with its lowest 39% of atoms held and Si outermost. In rev-vdW-DF2 it had the lowest surface energy of 18 endings of 3 low-index faces that aren't polar, each in its smallest cell, at chemical potentials midway between those of the film's equilibria with its two neighbouring solids. In rev-vdW-DF2's tests of this slab with Cl, CO and an adatom, a finer k-mesh than the energies' moved an energy of adsorption by up to 0.01 eV (0.7%), a wider cell (where the site was the same) by 0.010 eV (0.5%), and more held layers by 0.11 eV (5.8%), where the percentages are of those energies' mean size.", "method": "Plane-wave PAW DFT. rev-vdW-DF2 made the structures and vibrations, from starts that learned potentials proposed, and r²SCAN+rVV10, optB88-vdW and RPBE are single points on those structures. optB88-vdW is close kin to rev-vdW-DF2, so their agreement shows little, and RPBE has no dispersion, so it binds large fragments too weakly. A star marks what is adsorbed. Each fragment is alone in its cell on a clean face, where a film that grows is crowded and rough. Energies are electronic, with no zero-point energy unless they say so. The slab is Mo50Si40, with its lowest 35 atoms held, in a cell of 1.68 nm² by 25 Å, with a dipole correction. Its k-mesh is 2×2 shifted for structures and 3×3 shifted for energies, which are extrapolated from a Gaussian smearing of 0.2 eV. Each energy had a search for lower electronic states. rev-vdW-DF2's also tested for a magnet, and the other methods have spin only where it found one. Free molecules and solids were relaxed in rev-vdW-DF2 too, in cells and meshes of their own, and each method has one cutoff for them and the slab. Atoms count as bonded within 1.22 times the sum of their covalent radii plus 0.1 Å, and hollows of different stacking aren't told apart. Wavenumbers are with the slab held still, so by the reduced mass the stretch of a bond to one of its atoms is too low, by up to about half where that atom is much the lighter.", "search": "The learned potential PET-MAD relaxed 112 starts, which were made by docking it at random sites. It then tried 96 changes to the lowest. Another learned potential relaxed 144 more starts. DFT relaxed 4 of the proposed structures.", "known_errors": ["Against 9 binding energies of H, O and small molecules on Ru, Rh and Ir, derived from measurements, the mean absolute error was 0.33 eV (29% of the mean size) in rev-vdW-DF2, 0.49 (43%) in r²SCAN+rVV10, 0.33 (29%) in optB88-vdW and 0.29 (25%) in RPBE. In rev-vdW-DF2, all of them were too strong. RPBE's error is mostly that of NH₃ and two alkanes, which it binds too weakly or not at all. In rev-vdW-DF2, 7 differences between them of over 0.2 eV (0.61 on average) were 25% off, and 100% had the right sign. So rev-vdW-DF2 missed our pass mark (0.2 eV and 25%, with differences under 50% off and 85% right in sign). Trends between faces are barely tested. No measured case had a halogen, a precursor or a large ligand, or was on Mo or a compound.", "In all 26 whole reactions that were checked against tabulated enthalpies (of metal halides, carbonyls and RuO₄), all four methods put the way from the gaseous precursor to the film too far uphill, by a mean 1.6 to 1.9 eV a molecule (47% to 57% of the mean size). Their spread doesn't show this error, and how it's shared among the steps is unknown.", "A random 75 early fragments were searched again, about three times as hard and from another seed. In rev-vdW-DF2 that found a state over 0.1 eV lower (3% of a mean formation energy) in 6 of them, by at most 0.8 eV. The larger ones among them had had about 50 to 65 starts on PET-MAD, where later ones have 112."], "first_starts_that_became_something_else_on_PET-MAD": {"MoH(Cp)* + (Cp)*": 2}, "formation_energy_eV": {"reaction": "Mo(solid) + 10 CH4(g) → MoHCp2* + 14.5 H2(g)", "rev-vdW-DF2": 9.91, "r²SCAN+rVV10": 11.16, "optB88-vdW": 9.95, "RPBE": 12.86, "range": "2.95 eV, 27% of their mean size (1.25 eV without RPBE)", "signs": "agree"}, "in_rev-vdW-DF2": {"bonded": "Mo to 1 Mo and 2 Si; C to 2 Mo; H to 1 Mo", "bonds_to_the_slab_Å": {"Mo1–Si(s)": [2.58, 2.62], "Mo1–Mo(s)": [3.41], "C16–Mo(s)": [2.21, 2.44], "H17–Mo(s)": [1.95]}, "own_bonds_Å": {"Mo1–C2": 2.33, "Mo1–C4": 2.32, "C2–C4": 1.42, "Mo1–C6": 2.32, "C4–C6": 1.43, "Mo1–C8": 2.35, "C6–C8": 1.43, "Mo1–C10": 2.33, "C2–C10": 1.43, "C8–C10": 1.42, "Mo1–C12": 2.3, "Mo1–C14": 2.48, "C12–C14": 1.41, "C14–C16": 1.51, "C16–H17": 1.19, "Mo1–C18": 2.44, "C16–C18": 1.5, "Mo1–C20": 2.28, "C12–C20": 1.43, "C18–C20": 1.41, "Mo1–H22": 1.7}, "bader_charge_e": -0.08, "bader_charges_e": {"Mo1": 1.0, "C2": -0.12, "C4": -0.1, "C6": -0.14, "C8": -0.12, "C10": -0.13, "C12": -0.14, "C14": -0.14, "C16": -0.29, "C18": -0.12, "C20": -0.14}, "work_function_eV": {"clean": 4.94, "with_it": 3.57}, "d_band_centre_of_the_bonded_atoms_when_clean_eV": -0.32, "largest_move_of_a_slab_atom_Å": 0.16, "wavenumbers_cm-1": "57 63 71 86 123 161 176 199 241 252 259 335 354 372 404 561 579 588 590 615 759 771 787 803 811 818 821 831 841 851 858 873 909 911 924 942 990 1001 1026 1036 1047 1049 1084 1105 1108 1242 1244 1320 1349 1361 1374 1385 1396 1404 1417 1802 2075 3087 3089 3091 3121 3124 3133 3134 3142 3150", "poses_and_their_eV_above_it_on_the_structures_mesh": [["Mo to 1 Mo and 2 Si; C to 2 Mo; H to 1 Mo", 0.0], ["Mo to 3 Mo and 3 Si; C to 1 Si (×2); H to 1 Mo", 0.42], ["Mo to 2 Mo and 3 Si; C to 2 Mo; H to 1 Mo; H to 1 Si", 0.61]], "structure_Å": "Mo1 0.00 0.00 2.19; C2 0.32 -0.86 4.32; H3 -0.22 -0.47 5.18; C4 -0.11 -1.92 3.48; H5 -1.02 -2.51 3.59; C6 0.89 -2.12 2.48; H7 0.89 -2.89 1.71; C8 1.95 -1.19 2.72; H9 2.89 -1.13 2.17; C10 1.59 -0.40 3.85; H11 2.18 0.40 4.28; C12 -0.15 2.07 3.18; H13 0.52 2.23 4.03; C14 0.11 2.45 1.85; H15 1.02 2.97 1.54; C16 -1.15 2.37 1.03; H17 -1.65 3.45 1.03; C18 -1.94 1.45 1.90; H19 -2.92 1.05 1.63; C20 -1.43 1.44 3.22; H21 -1.95 1.05 4.10; H22 -1.40 -0.91 1.90; Mo(s) -0.67 1.35 -0.87; Si(s) 1.47 0.09 0.02; Si(s) -0.72 -1.16 0.00; Mo(s) -1.94 3.66 -0.88"}, "run_times": ["a search for a fragment's poses with the learned potential PET-MAD (112 atoms): 2,040 s on 16 vCPUs (Intel Xeon).", "relaxations with a learned potential, and not DFT (112 atoms): 31 s on one shared H100.", "rev-vdW-DF2 relaxation of a slab, 5 runs (90 to 112 atoms): 49 to 546 s each on 16 vCPUs (AMD EPYC, Intel Xeon).", "rev-vdW-DF2 single point on a slab, with a search for lower electronic states, 3 runs (90 to 112 atoms): 79 to 863 s each on 16 vCPUs (AMD EPYC, Intel Xeon).", "r²SCAN+rVV10 single point on a slab, with a search for lower electronic states, 2 runs (90 to 112 atoms): 182 to 244 s each on 16 vCPUs (AMD EPYC).", "optB88-vdW single point on a slab, with a search for lower electronic states, 2 runs (90 to 112 atoms): 78 to 248 s each on 16 vCPUs (Intel Xeon).", "RPBE single point on a slab, with a search for lower electronic states, 2 runs (90 to 112 atoms): 70 to 86 s each on 16 vCPUs (AMD EPYC).", "rev-vdW-DF2 force constants of an adsorbate by finite differences in the DFT code, 4 runs (112 atoms): 761 to 3,355 s each on 16 vCPUs (AMD EPYC, Intel Xeon)."]}